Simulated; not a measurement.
{"formula": "CaCu2Si2", "space_group": "I4/mmm", "property": "vacancy", "of": {"defect": "Si vacancy", "charge": 0}, "method": {"name": "r²SCAN supercell, relaxed in a fixed cell", "program": "dft", "known_error": "In 25 pure metals the vacancy's energy was 0.3 eV from the measured one on average and up to 1.1 eV off; no alloy or metallic compound was checked, and of magnetic compounds only two oxides, whose O vacancies were 0.3 and 0.9 eV too high."}, "notes": ["It is in a supercell of 60 atoms that repeats every 9.9 Å.", "In the compound the chemical potential of Si is at most its element's, and wherever it is lower, the vacancy costs less by as much."], "structure": {"cell": {"a": 4.035, "c": 9.855}, "sites": [["Ca", "2a", 0, 0, 0], ["Cu", "4d", 0, 0.5, 0.25], ["Si", "4e", 0, 0, 0.3798]], "relaxed_in": "r²SCAN", "starting_structure": "a measured one from the Crystallography Open Database"}, "values": {"formation_energy_with_its_atom_put_in_its_element_eV": 2.08, "the_same_with_no_atom_moved_eV": 2.18, "element_as": "Si (space group Fd-3m)", "change_of_net_moment_muB": 0.0}, "ground_state": {"method": "r²SCAN", "program": "dft", "energy_above_hull_meV_per_atom": 0, "magnetic_order": "none"}, "notes_on_the_results": {"notes": ["Relaxing moves the nearest atoms: 1 Si by 0.03 Å outwards; 4 Cu by 0.16 Å outwards on average.", "A learned potential (PET-OMat) gave DFT its first guess, and found no other low minimum by pushing the atoms around this vacancy."]}, "run_times": {"this_property": ["The learned potential PET-OMat, relaxations of a supercell with a vacancy (59 atoms, 1 defect position): 34 s on 16 vCPUs (AMD EPYC).", "r²SCAN relaxation in a fixed cell, 2 runs (18 k-points): 52 s (60 atoms, 4 steps) and 63 s (59 atoms, 5 steps) on 16 vCPUs (AMD EPYC).", "r²SCAN single point, 4 runs (59 atoms): from 30 s (18 k-points) to 4.6 min (175 k-points) on 16 vCPUs (AMD EPYC), summing to 8.3 min.", "r²SCAN single point, 2 runs (5 atoms): 13 s (216 k-points) and 72 s (2,100 k-points) on 4 vCPUs (AMD EPYC).", "Together these used 3.0 vCPU-hours.", "Its runs, timed or not, include those on the perfect crystal, but not any shared ones behind its element's energy."]}}